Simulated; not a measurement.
{"formula": "ScVAs", "space_group": "Pnma", "property": "plasma frequency and Fermi velocity", "method": {"name": "r²SCAN", "program": "The DFT code and BoltzTraP2 26.3.1", "known_error": "In our tests on 28 metals, its plasma frequencies missed the measured ones by 13% in the median and were mostly too high, most of all in the magnets Fe and FeSn, at 1.7 and 2.6 times the measured."}, "notes": ["BoltzTraP2 interpolated the bands from 184 irreducible k-points. The sums over the Fermi surface are at 300 K, without spin–orbit coupling. The plasma frequency is Drude's, unscreened. All electrons are taken to have one mean free path λ, which isn't calculated. Correlations that make electrons heavier are left out.", "These are the figures of the magnetic order that is given, and can change much with that order."], "caution": "The crystal's structure or ground state is in some doubt; see the notes after the results.", "structure": {"cell": {"a": 6.776, "b": 3.641, "c": 8.076}, "sites": [["Sc", "4c", 0.0506, 0.25, 0.1631], ["V", "4c", 0.1189, 0.25, 0.5511], ["As", "4c", 0.2515, 0.25, 0.8577]], "relaxed_in": "r²SCAN", "starting_structure": "a calculated one from the Alexandria database"}, "values": {"plasma_frequency_eV": 2.48, "rms_fermi_velocity_1e5_m_per_s": 2.72, "resistivity_times_mean_free_path_1e-16_ohm_m2": 22.5, "lowest_plasma_frequency_eV": 1.8, "highest_plasma_frequency_eV": 3.15, "resistivity_times_mean_free_path_along_best_axis_1e-16_ohm_m2": 13.3, "resistivity_times_mean_free_path_along_worst_axis_1e-16_ohm_m2": 44.7}, "ground_state": {"method": "r²SCAN", "program": "dft", "energy_above_hull_meV_per_atom": 75, "magnetic_order": "antiferromagnetic"}, "notes_on_the_results": {"notes": ["The plasma frequency is 3.15 eV along b, 2.29 along a and 1.80 along c, with a root mean square of 2.48. On their own k-mesh, these sums have 0.53 states per eV and atom at the Fermi level.", "The resistivity times λ is 13.3 × 10⁻¹⁶ Ω m² along b, 27.7 along a and 44.7 along c, with a harmonic mean of 22.5.", "The remaining notes are on the crystal's structure and ground state.", "Only some starts reach its moments, and DFT often gives such a metal moments that the real one lacks, so this one's may not be real."]}, "run_times": {"this_property": ["r²SCAN single point with band energies, 3 runs (12 atoms, 440 k-points, spin-polarised): from 24 s (bands at 75 k-points) to 65 s (bands at 184 k-points) on 16 vCPUs, summing to 2.4 min.", "BoltzTraP2, band interpolation and Boltzmann transport, 2 runs (12 atoms, 10 bands): 3 s (75 irreducible k-points) and 3 s (184 irreducible k-points) on 4 vCPUs (AMD EPYC).", "Together these used 39 vCPU-minutes."]}}